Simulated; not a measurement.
{"formula": "Mg2AgGe", "space_group": "P4/mmm", "property": "plasma frequency and Fermi velocity", "method": {"name": "r²SCAN", "program": "The DFT code and BoltzTraP2 26.3.1", "known_error": "In our tests on 28 metals, its plasma frequencies missed the measured ones by 13% in the median and were mostly too high, most of all in the magnets Fe and FeSn, at 1.7 and 2.6 times the measured."}, "notes": ["BoltzTraP2 interpolated the bands from 605 irreducible k-points. The sums over the Fermi surface are at 300 K, without spin–orbit coupling. The plasma frequency is Drude's, unscreened. All electrons are taken to have one mean free path λ, which isn't calculated. Correlations that make electrons heavier are left out."], "structure": {"cell": {"a": 3.359, "c": 6.551}, "sites": [["Mg", "2g", 0, 0, 0.2475], ["Ag", "1c", 0.5, 0.5, 0], ["Ge", "1d", 0.5, 0.5, 0.5]], "relaxed_in": "r²SCAN", "starting_structure": "a calculated one from the Alexandria database"}, "values": {"plasma_frequency_eV": 8.11, "rms_fermi_velocity_1e5_m_per_s": 12.9, "resistivity_times_mean_free_path_1e-16_ohm_m2": 10.2, "lowest_plasma_frequency_eV": 6.82, "highest_plasma_frequency_eV": 8.69, "resistivity_times_mean_free_path_along_best_axis_1e-16_ohm_m2": 9.09, "resistivity_times_mean_free_path_along_worst_axis_1e-16_ohm_m2": 13.5}, "ground_state": {"method": "r²SCAN", "program": "dft", "energy_above_hull_meV_per_atom": 149, "magnetic_order": "none"}, "notes_on_the_results": {"notes": ["The plasma frequency is 8.69 eV in the ab plane and 6.82 along c, with a root mean square of 8.11. On their own k-mesh, these sums have 0.28 states per eV and atom at the Fermi level.", "The resistivity times λ is 9.09 × 10⁻¹⁶ Ω m² in the ab plane and 13.5 along c, with a harmonic mean of 10.2."]}, "run_times": {"this_property": ["r²SCAN single point with band energies, 5 runs (4 atoms, 576 k-points): from 7 s (bands at 105 k-points) to 16 s (bands at 320 k-points) on 4 vCPUs (AMD EPYC), summing to 52 s.", "BoltzTraP2, band interpolation and Boltzmann transport, 3 runs (4 atoms, 4 bands): from 11 s (105 irreducible k-points) to 11 s (605 irreducible k-points) on 4 vCPUs (AMD EPYC), summing to 33 s.", "Together these used 5.7 vCPU-minutes."]}}